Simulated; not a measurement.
{"formula": "K5US5", "space_group": "C2/m", "property": "magnetic ground state among collinear orders", "method": {"name": "r²SCAN+rVV10", "program": "dft", "known_error": "On compounds of Ce, Yb and the actinides in our tests, it told rightly whether a magnet has a net moment or is an antiferromagnet in 29 of 41, and gave moments to 30 of 43 that have no magnetic order. Its competing phases and elements may have used any of our builds. Put on one zero, their energies agreed within 0.13 meV per atom in nine of ten, but about one magnetic run in fifty ended in another state."}, "notes": ["The moments are spins alone, and a site's is that within a sphere whose radius is about 0.4 of its atom's shortest bond.", "A label such as S2 counts that element's sites, in the structure's order.", "The values with spin–orbit coupling rest on a further run, with no atom moved and the spins started along c. All the others leave it out. A small change in an actinide's spin doesn't show that the coupling matters little.", "A partly filled 5f shell has several states in r²SCAN, and a calculation can end in one that is up to 0.1 eV per atom above the lowest, with another gap and another ranking of the magnetic orders.", "The moments on uranium are the spins alone, without the orbital moment, which opposes the spin and is usually as large or larger. The real moments on uranium, and their order, may be quite different, or they may vanish.", "r²SCAN puts the filled 5f levels of uranium too high and the empty ones too low, so the real gap may be much wider than r²SCAN's.", "With spin–orbit coupling a gap in r²SCAN+rVV10 is usually too narrow, so it needn't be nearer the real one than the gap without."], "caution": "Some of these results are doubtful; see the notes after them.", "structure": {"cell": {"a": 14.337, "b": 5.857, "c": 8.496, "beta": 109.28}, "sites": [["K", "2a", 0, 0, 0], ["K", "4i", 0.3031, 0, 0.1849], ["K", "4i", 0.3251, 0, 0.6546], ["U", "2c", 0, 0, 0.5], ["S", "2d", 0, 0.5, 0.5], ["S", "4i", 0.1324, 0, 0.3549], ["S", "4i", 0.14, 0, 0.7921]], "relaxed_in": "r²SCAN+rVV10", "starting_structure": "a calculated one from the Alexandria database"}, "values": {"magnetic_order": "antiferromagnetic", "kind_of_order_is_decided_in_this_method": true, "net_moment_μB_per_formula_unit": 0.0, "site_moments_μB": {"U": [1.22, -1.22], "S2": [0.05, -0.05], "S3": [0.05, -0.05]}, "with_spin_orbit": {"sizes_of_spin_moments_μB": {"U": 1.12}}, "without_it_on_the_same_k_points": {"sizes_of_spin_moments_μB": {"U": 1.22}}, "list_of_orders": [{"order": "the ground state's order (spins opposed in all of the U–U pairs at 5.86 Å, half at 7.74 Å and all at 8.50 Å)", "energy_meV_per_magnetic_atom": -4.8}, {"order": "spins opposed in all of the U–U pairs at 5.86 Å, half at 7.74 Å and none at 8.50 Å", "energy_meV_per_magnetic_atom": -4.5}, {"order": "spins opposed in none of the U–U pairs at 5.86 Å, none at 7.74 Å and all at 8.50 Å", "energy_meV_per_magnetic_atom": -0.5}, {"order": "spins opposed in none of the U–U pairs at 5.86 Å, all at 7.74 Å and all at 8.50 Å", "energy_meV_per_magnetic_atom": -0.4}, {"order": "parallel spins", "energy_meV_per_magnetic_atom": 0}]}, "ground_state": {"method": "r²SCAN+rVV10", "program": "dft", "energy_above_hull_meV_per_atom": 42}, "notes_on_the_results": {"notes": ["By their coarse meshes of k-points, the list's energies can be several meV off.", "Spins are opposed in all of the U–U pairs at 5.86 Å and in half at 7.74 Å. The spins form alternating (1 1 −1) layers, 4.8 Å apart. The pairs that S bridges at over 140° are U–S–U at 5.86 Å (180°), all opposed.", "This is the lowest state found from seven collinear starts. The list's distances and energies, per U, are from rougher runs with fewer k-points, on the structure relaxed from parallel spins. With the full k-points, and relaxed only where that promised a gain, this state lies 4.8 meV per U below parallel spins. Relaxing this order promised next to no gain, so its structure is the one to which the parallel start relaxed. The list leaves out further states, from −0.3 up."]}}